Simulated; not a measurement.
{"formula": "WAl5", "space_group": "P6_322", "property": "vacancy", "of": {"defect": "W vacancy", "charge": 0}, "method": {"name": "r²SCAN supercell, relaxed in a fixed cell", "program": "dft", "known_error": "In 25 pure metals the vacancy's energy was 0.3 eV from the measured one on average and up to 1.1 eV off; no alloy or metallic compound was checked, and of magnetic compounds only two oxides, whose O vacancies were 0.3 and 0.9 eV too high."}, "notes": ["It is in a supercell of 48 atoms that repeats every 9.7 Å.", "In the compound the chemical potential of W is at most its element's, and wherever it is lower, the vacancy costs less by as much.", "The values leave out spin–orbit coupling."], "structure": {"cell": {"a": 4.869, "c": 8.831}, "sites": [["W", "2c", "1/3", "2/3", 0.25], ["Al", "2b", 0, 0, 0.25], ["Al", "2d", "1/3", "2/3", 0.75], ["Al", "6g", 0.6629, 0, 0]], "relaxed_in": "r²SCAN", "starting_structure": "a calculated one from the Materials Project"}, "values": {"formation_energy_with_its_atom_put_in_its_element_eV": 2.94, "the_same_with_no_atom_moved_eV": 3.15, "element_as": "bcc W (space group Im-3m)", "change_of_net_moment_muB": 0.0}, "ground_state": {"method": "r²SCAN", "program": "dft", "energy_above_hull_meV_per_atom": 0, "magnetic_order": "none"}, "notes_on_the_results": {"notes": ["Relaxing moves the nearest atoms: 12 Al by 0.01 Å outwards on average.", "A learned potential (PET-OMat) gave DFT its first guess, and found no other low minimum by pushing the atoms around this vacancy."]}, "run_times": {"this_property": ["The learned potential PET-OMat, relaxations of a supercell with a vacancy (47 atoms, 1 defect position): 28 s on 16 vCPUs (AMD EPYC).", "r²SCAN relaxation in a fixed cell, 2 runs (3×3×3 k-mesh): 69 s (48 atoms, 4 steps) and 1.9 min (47 atoms, 6 steps) on 16 vCPUs.", "r²SCAN single point, 4 runs (47 atoms): from 9 s (3×3×3 k-mesh) to 93 s (192 k-points) on 16 vCPUs, summing to 3.9 min.", "r²SCAN single point, 2 runs (12 atoms): 5 s (108 k-points) and 20 s (768 k-points) on 4 vCPUs (AMD EPYC).", "Together these used 2.0 vCPU-hours.", "Its runs, timed or not, include those on the perfect crystal, but not any shared ones behind its element's energy."]}}